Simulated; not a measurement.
{"material": "CoAl(110) on AlF₃(11−20) (rhombohedral trifluoride structure)", "family": "metal films on oxides and halides", "design": {"metal": "CoAl(110)", "substrate": "AlF3(11-20)"}, "interface": "CoAl(110) on AlF₃(11−20) (rhombohedral trifluoride structure)", "metal_structure": "caesium chloride", "model": "A clean film on a clean face, at 0 K. It is strained to a common cell with at least six of its atoms to a layer, and never to a smaller one or a multiple of that, even where the two lattices match, so it usually meets the face at many different sites. The work of adhesion is the work to part them, or twice the metal's surface energy if that is less. The contact angle follows from it by the Young–Dupré equation.", "method": "r²SCAN+rVV10 with PAW at 450 eV, in the DFT code. The learned potential PET-MAD searched for the face's reconstruction and the film's placing, and DFT relaxed the lowest that it found, with the ceramic's lower half held and the film's outer layers rigid. There is no dipole correction. Each material's crystal and surface energy, and an insulator's band edges, were calculated once beforehand, and aren't among this design's timed runs.", "check_against_measurements": {"summary": "The work of adhesion was compared with published wetting, mostly read at second hand (Harding 1970, Ogino 1973, Li 1992, Gladkikh 2015, and others). Nearly all is of liquid drops, whose works were divided by 0.78, the median ratio of the liquids' measured tensions to the calculated surface energies. On 46 pairs, changes were 0.73 J/m² off, against 0.84 for predicting none, but changes of substrate alone were no better than predicting none, and Fe, Co and Ni on silica came out about 1 J/m² too low. So the least change is supported only for a change of metal. A single contact angle, fitted to all pairs, does better, at 0.60. Pairs that reacted in the laboratory were left out, though some are allowed here, such as Ti on MgO. The angle was not scored, and the height and the barrier are unchecked. Three pairs that were found later, on Y₂O₃ and BaTiO₃, were missed by 0.4 to 0.6 J/m², and leave those figures nearly as they are. Only 16 of the listed crystals were compared, so the rest are unchecked, as are films of Sb, Bi and compounds.", "properties": {"work of adhesion": {"bar": "missed, with an error in a change of 0.73 J/m² where at most 0.45 was allowed, and 73% of signs right where 80% were needed", "least_change_taken_as_resolved": "0.8 J/m²"}}, "failed": {"a work of adhesion's change between two substrates": "an error in a change of 0.68 J/m², against a bar of 0.45 and 0.60 for predicting no change"}}, "warnings": ["The film is perfectly ordered, and none of its elements is let gather at a face. Its contact angle is only formal."], "work_of_adhesion_J_per_m2": 0.35, "work_to_part_J_per_m2": 0.35, "work_to_part_before_sides_relax_J_per_m2": 0.74, "work_to_part_by_PET_MAD_J_per_m2": 0.23, "given_back_as_sides_relax_J_per_m2": {"film": 0.07, "ceramic": 0.32}, "contact_angle_degrees": 150, "metal_surface_energy_J_per_m2": 2.67, "ceramic_surface_energy_mean_of_both_faces_J_per_m2": 1.27, "first_layer_above_highest_ceramic_atom_angstrom": 2.05, "first_layer_to_nearest_ceramic_atom": {"Al–F": {"least_angstrom": 1.98, "mean_angstrom": 2.39, "film_atoms": 3, "film_atoms_near_the_least": 2, "near_means_within_angstrom": 0.35}, "Al–Al": {"least_angstrom": 3.05, "mean_angstrom": 3.45, "film_atoms": 3, "film_atoms_near_the_least": 2, "near_means_within_angstrom": 0.35}, "Co–F": {"least_angstrom": 2.7, "mean_angstrom": 2.88, "film_atoms": 3, "film_atoms_near_the_least": 3, "near_means_within_angstrom": 0.35}, "Co–Al": {"least_angstrom": 3.53, "mean_angstrom": 3.55, "film_atoms": 3, "film_atoms_near_the_least": 3, "near_means_within_angstrom": 0.35}}, "in_the_top_angstrom_of_a_cell_of_the_bare_face": "3 F", "area_angstrom2": 34.6, "film_principal_strains": [0.0449, -0.0162], "angle_as_laid_between_film_shortest_in_plane_bond_and_face_shortest_repeat_degrees": 0.0, "k_mesh": [5, 4, 1], "electron_barrier_with_HSE06_edges_eV": 2.79, "ceramic_HSE06_gap_on_its_mesh_eV": 10.71, "barrier_range_over_the_middle_atoms_eV": 0.33, "barrier_definition": "The bulk's HSE06 conduction edge, lined up on the electrostatic potential at the slab's middle atoms, less the slab's r²SCAN+rVV10 Fermi level. The range is the span of those atoms' line-ups. That span is between single sites of a thin, relaxed slab, and isn't the mean's error. In 173 test designs the innermost atoms alone moved the mean by at most about 0.25 eV.", "bulk_HSE06_and_r2SCAN_edges_seconds_on_16_CPUs": 45, "crystals": ["AlF₃ is indexed in R-3c, with a = 4.802 Å, c = 12.491 Å, as DFT relaxed it. It started from the Crystallography Open Database's entry 1000467, which PET-MAD relaxed first.", "CoAl is indexed in Pm-3m, with a = 2.818 Å, as DFT relaxed it. It started from the Materials Project's entry mp-284, which PET-MAD relaxed first."], "structure_relaxed_by_PET_MAD": {"cell_angstrom": [[0.284, 4.994, 0.0], [-6.934, 0.0, 0.0], [0.0, 0.0, 29.063]], "elements": ["F", "F", "F", "Al", "Al", "F", "F", "F", "F", "F", "F", "Al", "Al", "F", "F", "F", "F", "F", "F", "Al", "Al", "F", "F", "F", "F", "F", "F", "Al", "Al", "F", "F", "F", "Al", "Al", "Al", "Co", "Co", "Co", "Al", "Al", "Al", "Co", "Co", "Co", "Al", "Al", "Al", "Co", "Co", "Co", "Al", "Al", "Al", "Co", "Co", "Co"], "positions_angstrom": [[-3.936, 0.872, 5.5], [-6.182, 4.122, 5.5], [-1.734, 0.0, 6.392], [-6.637, 4.937, 6.85], [-3.481, 0.057, 6.85], [-4.917, 4.994, 7.476], [-0.208, 1.531, 7.646], [-2.976, 3.464, 7.646], [-0.15, 3.963, 8.249], [-3.035, 1.031, 8.248], [-5.059, 2.497, 8.707], [-3.332, 2.525, 9.167], [-6.786, 2.47, 9.167], [-1.592, 2.497, 9.636], [-6.526, 0.996, 10.129], [-3.591, 3.998, 10.129], [-3.715, 1.546, 10.675], [-6.406, 3.45, 10.675], [-1.448, 5.0, 11.132], [-6.639, 4.974, 11.548], [-3.477, 0.025, 11.546], [-5.2, -0.001, 12.06], [-0.293, 1.48, 12.514], [-2.876, 3.522, 12.512], [-0.074, 4.075, 13.142], [-3.113, 0.932, 13.134], [-5.054, 2.507, 13.32], [-3.316, 2.524, 13.872], [-6.792, 2.483, 13.871], [-1.588, 2.491, 14.406], [-3.794, 3.361, 15.259], [-6.3, 1.674, 15.271], [-1.44, 5.034, 17.587], [-5.968, 6.675, 17.456], [-3.848, 3.39, 17.451], [-3.689, 5.882, 17.746], [-1.299, 7.53, 17.745], [-6.125, 4.176, 17.742], [-2.502, 6.705, 19.611], [-0.38, 3.364, 19.61], [-4.908, 5.031, 19.596], [-2.65, 4.198, 19.623], [-0.232, 5.871, 19.623], [-4.765, 7.53, 19.605], [-1.441, 5.034, 21.571], [-5.968, 6.699, 21.571], [-3.846, 3.369, 21.571], [-3.704, 5.866, 21.571], [-1.299, 7.531, 21.571], [-6.11, 4.202, 21.571], [-2.502, 6.699, 23.563], [-0.38, 3.369, 23.563], [-4.907, 5.034, 23.563], [-2.644, 4.202, 23.563], [-0.238, 5.866, 23.563], [-4.766, 7.531, 23.563]]}, "structure_relaxed_by_DFT": {"cell_angstrom": [[0.284, 4.994, 0.0], [-6.934, 0.0, 0.0], [0.0, 0.0, 29.063]], "elements": ["F", "F", "F", "Al", "Al", "F", "F", "F", "F", "F", "F", "Al", "Al", "F", "F", "F", "F", "F", "F", "Al", "Al", "F", "F", "F", "F", "F", "F", "Al", "Al", "F", "F", "F", "Al", "Al", "Al", "Co", "Co", "Co", "Al", "Al", "Al", "Co", "Co", "Co", "Al", "Al", "Al", "Co", "Co", "Co", "Al", "Al", "Al", "Co", "Co", "Co"], "positions_angstrom": [[-3.936, 0.872, 5.5], [-6.182, 4.122, 5.5], [-1.734, 0.0, 6.392], [-6.637, 4.937, 6.85], [-3.481, 0.057, 6.85], [-4.917, 4.994, 7.476], [-0.208, 1.531, 7.646], [-2.976, 3.464, 7.646], [-0.15, 3.963, 8.249], [-3.035, 1.031, 8.248], [-5.059, 2.497, 8.707], [-3.332, 2.525, 9.167], [-6.786, 2.47, 9.167], [-1.592, 2.497, 9.636], [-6.526, 0.996, 10.129], [-3.591, 3.998, 10.129], [-3.713, 1.509, 10.627], [-6.404, 3.487, 10.628], [-1.449, 4.995, 11.117], [-6.646, 4.992, 11.587], [-3.47, 0.004, 11.584], [-5.199, 0.002, 12.042], [-0.263, 1.527, 12.482], [-2.919, 3.47, 12.48], [-0.076, 4.04, 13.084], [-3.102, 0.957, 13.082], [-5.058, 2.497, 13.446], [-3.326, 2.508, 13.942], [-6.791, 2.489, 13.947], [-1.591, 2.503, 14.359], [-3.692, 3.901, 14.917], [-6.436, 1.086, 14.91], [-1.449, 4.994, 16.954], [-5.964, 6.579, 16.813], [-3.868, 3.401, 16.827], [-3.64, 5.952, 17.07], [-1.306, 7.491, 17.057], [-6.193, 4.032, 17.07], [-2.497, 6.678, 18.963], [-0.4, 3.308, 18.964], [-4.916, 4.993, 18.902], [-2.665, 4.168, 18.955], [-0.233, 5.819, 18.954], [-4.774, 7.49, 18.957], [-1.449, 4.994, 20.913], [-5.976, 6.658, 20.913], [-3.854, 3.329, 20.913], [-3.712, 5.826, 20.913], [-1.307, 7.491, 20.913], [-6.118, 4.161, 20.913], [-2.51, 6.658, 22.905], [-0.388, 3.329, 22.905], [-4.915, 4.994, 22.905], [-2.652, 4.161, 22.905], [-0.246, 5.826, 22.905], [-4.774, 7.491, 22.905]]}, "run_times": ["search of a film's placings with PET-MAD (56 atoms): 50 s on 16 vCPUs (AMD EPYC).", "r²SCAN+rVV10 relaxation of a slab, 5 runs (24 to 56 atoms): 40 to 395 s each on 16 vCPUs (AMD EPYC, Intel Xeon).", "r²SCAN+rVV10 levels of a slab (56 atoms): 27 s on 16 vCPUs (Intel Xeon)."]}